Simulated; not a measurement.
{"formula": "BaCaAlF7", "space_group": "P2/c", "property": "Seebeck coefficient against doping and temperature", "of": {"carriers": "electrons"}, "method": {"name": "Boltzmann equation at a constant relaxation time, on HSE06's bands with spin–orbit coupling, as our own script fitted them to its levels and r²SCAN's", "program": "The DFT code and BoltzTraP2 26.3.1", "known_error": "In our only tests with gaps over 1 eV in r²SCAN, on three oxides and TiCoSb, whose gaps reach 2.2 eV, it fell short of all 14 measured coefficients, typically by a third. Our checks add no k-points between the lines that a note describes, so a value can occasionally be off by several times what they show, above all where many bands cross near an edge, as in a supercell."}, "notes": ["Each mass is that of one parabolic band with as many electrons and the same conductivity or Seebeck coefficient.", "The values without an axis are for grains of all orientations side by side. In so low a symmetry the axes are the conductivity's principal ones, which are found anew at each doping and temperature.", "While one sign of carrier conducts, the coefficient depends on how the relaxation time changes with energy, and not on its length. The second set of values has scattering in proportion to the density of states, which in doped crystals missed measurements by more, nearly always falling short, and sometimes had the wrong sign.", "The highest power factor is sought among the dopings of 10¹⁷ to 10²¹ per cm³ that give the coefficient the carriers' own sign, and leave the Fermi level within 0.5 eV of the gap.", "Doping only moves the Fermi level in the static crystal's bands, which is crude at 10²¹ per cm³. Phonon drag and polarons are left out, and whether the crystal can be so doped or so heated isn't calculated.", "The remaining notes are on the crystal's structure and ground state.", "The gap of a halide in r²SCAN is typically 25 to 35% too narrow, by our tests."], "structure": {"cell": {"a": 5.349, "b": 5.366, "c": 19.323, "beta": 103.73}, "sites": [["Ba", "4g", 0.1822, 0.2389, 0.4325], ["Ca", "2e", 0, 0.6784, 0.25], ["Ca", "2f", 0.5, 0.2051, 0.25], ["Al", "4g", 0.3183, 0.226, 0.6195], ["F", "4g", 0.0041, 0.282, 0.5606], ["F", "4g", 0.1581, 0.0304, 0.6756], ["F", "4g", 0.224, 0.3612, 0.3079], ["F", "4g", 0.2619, 0.4848, 0.674], ["F", "4g", 0.3398, 0.0464, 0.0658], ["F", "4g", 0.3838, 0.8604, 0.3188], ["F", "4g", 0.4639, 0.4076, 0.5641]], "relaxed_in": "r²SCAN", "starting_structure": "a measured one from the Crystallography Open Database"}, "values": {"net_doping_per_cm3": [1e+18, 1e+19, 1e+20, 1e+21], "seebeck_coefficient_microvolt_per_K": {"300 K": [-410, -218, -71, null], "600 K": [-500, -304, -127, null], "900 K": [-551, -354, -168, null]}, "seebeck_coefficient_with_scattering_by_density_of_states_microvolt_per_K": {"300 K": [-365, -177, -47, null], "600 K": [-453, -258, -90, null], "900 K": [-503, -306, -125, null]}, "seebeck_coefficient_by_axis_microvolt_per_K": {"best conducting": {"300 K": [-410, -218, -72, null], "600 K": [-500, -304, -129, null], "900 K": [-554, -357, -172, null]}, "second": {"300 K": [-410, -218, -71, null], "600 K": [-500, -304, -128, null], "900 K": [-553, -356, -171, null]}, "third": {"300 K": [-410, -218, null, null], "600 K": [-498, -302, null, null], "900 K": [null, null, null, null]}}, "conductivity_over_relaxation_time_1e18_per_ohm_m_s": {"300 K": [0.053, 0.53, 5.1, null], "600 K": [0.052, 0.52, 5.0, null], "900 K": [0.05, 0.5, 4.8, null]}, "conductivity_over_relaxation_time_by_axis_1e18_per_ohm_m_s": {"best conducting": {"300 K": [0.055, 0.55, 5.3, null], "600 K": [0.054, 0.54, 5.2, null], "900 K": [0.052, 0.52, 5.1, null]}, "second": {"300 K": [0.054, 0.54, 5.2, null], "600 K": [0.053, 0.53, 5.1, null], "900 K": [0.051, 0.51, 5.0, null]}, "third": {"300 K": [0.05, 0.5, null, null], "600 K": [0.049, 0.48, null, null], "900 K": [null, null, null, null]}}, "fermi_level_above_the_conduction_band_bottom_eV": {"300 K": [-0.06, 0.01, 0.14, null], "600 K": [-0.17, -0.05, 0.13, null], "900 K": [-0.31, -0.12, 0.1, null]}, "conductivity_mass_in_electron_masses": {"300 K": [0.53, 0.53, 0.55, null], "600 K": [0.54, 0.55, 0.56, null], "900 K": [0.56, 0.56, 0.58, null]}, "seebeck_mass_in_electron_masses": {"300 K": [0.52, 0.52, 0.53, null], "600 K": [0.52, 0.52, 0.52, null], "900 K": [0.52, 0.52, 0.52, null]}, "highest_power_factor_over_relaxation_time_1e10_W_per_m_K2_s": {"300 K": 3.0, "600 K": 8.1, "900 K": 14}, "doping_at_that_power_factor_per_cm3": {"300 K": 3e+19, "600 K": 8e+19, "900 K": 1e+20}, "seebeck_coefficient_at_that_power_factor_microvolt_per_K": {"300 K": -130, "600 K": -140, "900 K": -146}, "gap_of_these_bands_eV": 9.5}, "ground_state": {"method": "r²SCAN", "program": "dft", "energy_above_hull_meV_per_atom": 0, "magnetic_order": "none"}, "notes_on_the_results": {"notes": ["The bands are r²SCAN's, corrected by a fit to HSE06's own levels at 34 k-points. Near the edges the fit misses a point that is left out of it by about 2 meV, on average.", "The bands have a gap of 9.50 eV, against a gap of 8.19 eV in r²SCAN with spin–orbit coupling.", "The sums count the calculated bands' states within 1.2 eV of the band edges, with BoltzTraP2's limit on the Fermi function's argument (fd._FD_XMAX) set to 60. For the second set, our script finds the mean squared velocity at each energy in bins of 0.005 meV, on up to eight randomly shifted k-meshes.", "BoltzTraP2 interpolated the bands from 780 k-points that symmetry leaves distinct, and misses further points near the edges by about 1 meV. The crystal's lattice planes lie up to 18.8 Å apart, so each k-point near a band edge was put on a line of 16 across the zone, at right angles to those planes. As a check, the sums were repeated with lines of half as many, and with a Fourier series that is smoother from one line to the next, each time with other random shifts. That changes the given tables of Seebeck coefficients and conductivities by 5% or less, with a coefficient's size taken as at least 86 μV/K and at most 500. Any that it changes by over 5%, or doesn't give, is null, as is an axis's coefficient wherever its conductivity is. So is any mass or power factor that rests on one, or itself changes by over 10%, or whose best doping isn't settled.", "A Seebeck coefficient is also null where the Fermi level would lie over 0.5 eV beyond the gap, which wasn't calculated."]}, "run_times": {"this_property": ["r²SCAN+SOC single point with band energies, 5 runs (40 atoms, 18 k-points): from 43 s (bands at 4 k-points) to 2.9 min (bands at 25 k-points) on 16 vCPUs (Intel Xeon), summing to 10 min.", "Gaussian-process model of a hybrid's correction to the bands, 3 runs: 1 to 2 s each on 4 vCPUs, summing to 4 s.", "HSE06+SOC single point with band energies, 5 runs (40 atoms, 9 k-points, bands at 6 k-points, light settings): 2.9 to 4.8 min each on 32 vCPUs (Intel Xeon), summing to 20 min.", "r²SCAN+SOC single point with band energies, 13 runs (40 atoms, 18 k-points): from 88 s to 8.9 min (both of those: bands at 51 k-points) on 16 vCPUs (Intel Xeon), summing to 52 min.", "BoltzTraP2, band interpolation and Boltzmann transport, 3 runs (40 atoms, 36 bands): from 39 s (396 irreducible k-points) to 83 s (780 irreducible k-points) on 4 vCPUs (Intel Xeon), summing to 3.4 min.", "Together these used 27 vCPU-hours."]}}